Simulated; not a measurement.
{"formula": "Al8SbAs7", "space_group": "F-43m", "property": "barrier to an ion's migration", "of": {"ion": "As", "charge": -3, "mechanism": "vacancy", "path": "the easiest"}, "method": {"name": "r²SCAN in a supercell, on paths from nudged elastic bands in the learned potential PET-MAD", "program": "The DFT code, with UPET 0.3.1 and ASE 3.30 for the paths", "known_error": "Ions with a charge of over 2, whose supercells err more, weren't tested against measurements, but plain r²SCAN missed 15 measured barriers of other vacancies by 0.12 eV on average."}, "notes": ["The values leave out spin–orbit coupling.", "The remaining notes are on the crystal's structure and ground state.", "The gap in r²SCAN is typically 20 to 30% too narrow, by our tests.", "With spin–orbit coupling a gap in r²SCAN is usually too narrow, so it needn't be nearer the real one than the gap without."], "values": {"barrier_eV": null}, "structure": {"cell": {"a": 11.485}, "sites": [["Al", "16e", 0.13, 0.13, 0.13], ["Al", "16e", 0.6246, 0.6246, 0.6246], ["Sb", "4a", 0, 0, 0], ["As", "4b", 0.5, 0.5, 0.5], ["As", "24g", 0.5004, 0.25, 0.25]], "relaxed_in": "r²SCAN", "starting_structure": "an ordered model of a disordered alloy, made by putting other elements into a structure from the Materials Project or the Crystallography Open Database and relaxing it with the learned potential PET-OMat"}, "ground_state": {"method": "r²SCAN", "program": "dft", "energy_above_hull_meV_per_atom": 20, "magnetic_order": "none"}, "notes_on_the_results": {"notes": ["No barrier is given, since with the charge of As as a simple ion, the vacancy's supercell has no gap left, so either that isn't its charge or the supercell is too small.", "The search ran in the learned potential PET-MAD, in a supercell of 64 atoms that repeats every 11.5 Å, with the crystal's lattice held. The vacancy is made by removing As³⁻, against a uniform background charge. A real vacancy may take a lower charge than that.", "As the potential relaxes it in this supercell, without DFT, the vacancy is lowest at As2. It is 0.75 eV higher at As1.", "Energies are counted from the vacancy's lowest form, and the potential's values, in the same supercell, are in brackets. Those come from structures that the potential relaxed and DFT didn't. The vacancy's hop calculated in r²SCAN is one from As2 to As1, of 4.06 Å along ⟨110⟩, with its saddle at 1.32 eV (2.67).", "DFT's steps broke off before they had settled the saddle at 1.32 eV, so that energy is only the last step's, and is no result. The potential's own energies, on structures that it relaxed and DFT didn't, give 2.67 eV in this supercell. Taken as they stand, DFT's give a path in all three directions at 1.32 eV. That figure comes from a run that broke down, so it is no result.", "In the supercell the potential has 2.67 eV for the saddle that limits its own easiest path, and on the same structures, with no atom moved, a second potential, PET-OMat, has 2.38 eV."]}, "run_times": {"this_property": ["The learned potential PET-MAD, relaxations and nudged elastic bands for a vacancy's hops (63 atoms, at least 3 paths, minima and saddles relaxed again with 255 atoms): 5.3 min on 16 vCPUs (Intel Xeon).", "The learned potential PET-MAD, finite-difference Hessian to precondition DFT's steps, 2 runs (63 atoms): 42 to 59 s each on 4 vCPUs (AMD EPYC).", "r²SCAN single point, 13 runs (63 atoms, 1 k-point, charged cell): 13 to 28 s each on 4 vCPUs (AMD EPYC), summing to 4.0 min.", "Together these used 1.8 vCPU-hours."]}}